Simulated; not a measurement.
{"formula": "PbTaSe2", "space_group": "P-6m2", "property": "relaxed structure and ground state", "method": {"name": "rVV10", "program": "VASP 6.6.1", "in_general": "The crystal is relaxed with density functional theory in VASP, a plane-wave PAW code, using rVV10, a nonlocal van der Waals functional, with spin. DFT starts from a learned potential's guess (PET-MAD or PET-OMat) where that lies near the starting structure, and from the starting structure too where the guess goes far. A few collinear magnetic orders are tried wherever a moment survives, and the relaxation keeps the starting symmetry unless such an order lowers it. All this is at 0 K, for perfectly ordered crystals, without zero-point energy, spin–orbit coupling or a Hubbard U. VASP gives the energies, forces and stresses, and our own optimiser moves the atoms and the cell, with the stress corrected for the finite cutoff."}, "structure": {"cell": {"a": 3.51, "c": 9.55}, "sites": [["Pb", "1a", 0, 0, 0], ["Ta", "1d", "1/3", "2/3", 0.5], ["Se", "2g", 0, 0, 0.324]], "relaxed_in": "rVV10", "starting_structure": "a measured one from the Crystallography Open Database", "before_relaxation": {"space_group": "P-6m2", "cell": {"a": 3.44, "c": 9.35}, "sites": [["Pb", "1a", 0, 0, 0], ["Ta", "1d", "1/3", "2/3", 0.5], ["Se", "2g", 0, 0, 0.31]]}}, "values": {"volume_Å3_per_atom": 25.47, "density_g_per_cm3": 8.9, "formation_energy_eV_per_atom": -0.594, "band_gap_eV": 0.0, "magnetic_order": "none"}, "measured": ["Measured at an unlisted temperature: a = 3.440 Å and c = 9.350 Å (Physica B and C (Netherland) 99, 121, 1980; COD 1537921). The relaxed volume is 6.3% larger. In the measured cell, the relaxed fractional coordinates put every atom within 0.14 Å of its measured place. One Pb atom's 2 nearest Se in the measured crystal lie at a mean of 2.90 Å, and in the relaxed one the same atoms lie at a mean of 3.09 Å. Either the calculation or the measurement may be at fault, since published coordinates are often much less sure than the cell."], "notes_on_the_results": {"notes": ["Relaxed PbTaSe₂: space group P-6m2, 4 atoms in the primitive cell, 25.47 Å³ per atom, 8.90 g/cm³", "Neighbours: Pb has 2 Se at 3.09 Å (180° apart) and 6 Pb at 3.51 Å. Ta has 6 Se at 2.63 Å and 6 Ta at 3.51 Å [TaSe₆ trigonal prism]. Se has 3 Ta at 2.63 Å and 1 Pb at 3.09 Å.", "DFT ends in this structure both from the starting structure and from a learned potential's guess.", "Formation energy: −0.594 eV per atom, from fcc Pb (space group Fm-3m), bcc Ta (space group Im-3m) and trigonal Se (space group P3_121).", "Magnetism: no moments. No lower state came from starting with parallel spins.", "Band gap (rVV10): none, so it is a metal. The density of states at the Fermi level, averaged over about 0.1 eV, is 0.51 per eV per atom."]}, "run_times": {"this_calculation": ["VASP, rVV10 single point, 4 runs (4 atoms, light settings): from 25 s (324 k-points) to 38 s (54 k-points, spin-polarised) on 16 vCPUs, summing to 2.2 min.", "The learned potential PET-OMat, finite-difference Hessian to precondition DFT's relaxation, 3 runs (4 atoms): 7 to 8 s each on 4 vCPUs (Intel Xeon), summing to 22 s.", "VASP, rVV10 relaxation, 3 runs (4 atoms): from 2.2 min (324 k-points, 4 steps) to 3.4 min (1,350 k-points, 3 steps) on 16 vCPUs (AMD EPYC), summing to 8.0 min.", "VASP, rVV10 single point with band energies (4 atoms, 484 k-points, bands at 120 k-points): 77 s on 16 vCPUs (AMD EPYC).", "Together these used 3.1 vCPU-hours."]}}